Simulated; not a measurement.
{"formula": "CaLa2Cu", "space_group": "P4/mmm", "property": "magnetic ground state among collinear orders", "method": {"name": "r²SCAN", "program": "dft", "known_error": "On metals with no moment on V to Ni or in an f shell in our tests, it told rightly whether a magnet has a net moment or is an antiferromagnet in 4 of 7, gave moments to 7 of 18 that have no magnetic order, and made weak magnets' moments several times too large. Its competing phases and elements may have used any of our builds. Put on one zero, their energies agreed within 0.13 meV per atom in nine of ten, but about one magnetic run in fifty ended in another state."}, "values": {"magnetic_order": "none", "kind_of_order_is_decided_in_this_method": true, "net_moment_μB_per_formula_unit": 0.0}, "structure": {"cell": {"a": 3.759, "c": 9.371}, "sites": [["Ca", "1a", 0, 0, 0], ["La", "2h", 0.5, 0.5, 0.3301], ["Cu", "1b", 0, 0, 0.5]], "relaxed_in": "r²SCAN", "starting_structure": "a calculated one from the Alexandria database"}, "ground_state": {"method": "r²SCAN", "program": "dft", "energy_above_hull_meV_per_atom": 53}, "notes_on_the_results": {"notes": ["No lower state came from starting with parallel or opposed spins."]}}